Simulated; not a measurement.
{"formula": "Rb3ScCr2Se6", "space_group": "C2/m", "property": "relaxed structure and formation energy", "method": {"name": "r²SCAN+rVV10", "program": "dft"}, "notes": ["A learned potential took the relaxation's first steps, and DFT finished it. No distortion of lower symmetry was looked for, except any that an order of spins or orbitals brings, so the crystal may be unstable against one.", "The hull is built from a list of measured and predicted phases of these elements, in the same method. Most of those were relaxed by a learned potential and then loosely by DFT, which in a few left the potential's cell as it was.", "In our tests the cohesive energies of 22 transition metals missed by 0.4 eV per atom on average, and a compound carries its elements' errors in proportion.", "A label such as Rb1 counts that element's sites, in the structure's order.", "Our list of phases has no other structure of this formula, so none was compared.", "Without a U, the gap in r²SCAN+rVV10 of a compound with moments on an open d shell can be several times too narrow.", "r²SCAN+rVV10 can choose the wrong magnetic order, or give one to a crystal that really has none."], "caution": "Some of these results are doubtful; see the notes after them.", "values": {"formation_energy_eV_per_atom": -1.339, "energy_above_hull_meV_per_atom": 19, "cohesive_energy_eV_per_atom": 3.87, "band_gap_eV": 1.35, "gap_is_direct": false, "least_direct_gap_eV": 1.56, "density_g_per_cm3": 4.81, "volume_Å3_per_atom": 25.3, "magnetic_order": "ferromagnetic", "kind_of_order_is_decided_in_this_method": false, "net_moment_μB_per_formula_unit": 6.0, "dimensions_of_bonding": 3, "is_polar": false, "nearest_neighbours_Å": {"Cr–Se": 2.59, "Sc–Se": 2.71, "Rb–Se": 3.3}, "neighbours": {"Rb1": "6 Se (2 at 3.30 and 4 at 3.38 Å)", "Rb2": "6 Se (2 at 3.31, 2 at 3.36 and 2 at 3.38 Å)", "Sc": "6 Se (2 at 2.71 and 4 at 2.72 Å) [ScSe₆ octahedron, angles 84 to 96°]", "Cr": "6 Se (2 at 2.59 and 4 at 2.60 Å) [CrSe₆ octahedron, angles 83 to 94°]", "Se1": "2 Cr at 2.59 Å, 1 Sc at 2.71 Å and 3 Rb (1 at 3.30 and 2 at 3.36 Å)", "Se2": "2 Cr at 2.60 Å, 1 Sc at 2.72 Å and 3 Rb (1 at 3.31 and 2 at 3.38 Å)"}, "shortest_distances_of_other_pairs_Å": {"Rb–Rb": 3.77, "Sc–Cr": 3.88, "Cr–Cr": 3.88}, "lowest_mixture_of_other_formulas": [{"formula": "RbCrSe2", "space_group": "R-3m", "share_of_atoms": 0.667, "formation_energy_eV_per_atom": -1.104, "structure_is_by_analogy": true}, {"formula": "RbScSe2", "space_group": "R-3m", "share_of_atoms": 0.333, "formation_energy_eV_per_atom": -1.867, "structure_is_by_analogy": true}], "energy_above_that_mixture_meV_per_atom": 19}, "structure": {"cell": {"a": 6.723, "b": 11.642, "c": 8.075, "beta": 106.15}, "sites": [["Rb", "2a", 0, 0, 0], ["Rb", "4g", 0, 0.3379, 0], ["Sc", "2d", 0, 0.5, 0.5], ["Cr", "4h", 0, 0.1669, 0.5], ["Se", "4i", 0.2124, 0, 0.6778], ["Se", "8j", 0.2335, 0.3265, 0.6796]], "relaxed_in": "r²SCAN+rVV10", "before_relaxation": {"source": "a calculated one from the Alexandria database", "space_group": "C2/m", "cell": {"a": 6.817, "b": 11.794, "c": 8.14, "beta": 106.2}, "sites": [["Rb", "2a", 0, 0, 0], ["Rb", "4g", 0, 0.337, 0], ["Sc", "2d", 0, 0.5, 0.5], ["Cr", "4h", 0, 0.1669, 0.5], ["Se", "4i", 0.2108, 0, 0.6754], ["Se", "8j", 0.2328, 0.3261, 0.6768]]}}, "notes_on_the_results": {"notes": ["Another state ties with parallel spins, which are shown by convention.", "Through its 6 Se, Sc shares edges with 6 Cr. Through its 6 Se, Cr shares edges with 3 Sc and 3 Cr. That count leaves out Rb.", "The formation energy is relative to bcc Rb, hcp Sc (ferromagnetic in r²SCAN+rVV10, unlike the real metal; the moments lower that metal by about 40 meV per Sc atom), antiferromagnetic bcc Cr and trigonal Se.", "The magnetic order is undecided, since the lowest states are too close to rank with confidence.", "The gap depends on the order: in r²SCAN+rVV10 and on the same k-points, another state, with opposed spins and no net moment, has a gap that is 0.08 eV wider.", "The band gap is indirect, from Γ to a point near k = (0.5, 0, −0.5). Both edges of the gap belong to the majority spin. The least direct gap within one spin lies at a point near k = (0, 0.22, 0). Here k is in the reciprocal axes of the conventional cell."], "on_the_method": {"known_error": "On compounds with a large volume per atom in our tests, it missed measured formation enthalpies by 0.06 eV per atom and volumes by 1.7% on average. Its competing phases and elements may have used any of our builds. Put on one zero, their energies agreed within 0.13 meV per atom in nine of ten, but about one magnetic run in fifty ended in another state."}}, "run_times": {"relaxation_and_ground_state": ["The learned potential PET-OMat, first guess at the structure, which DFT may not use (12 atoms): 5 s on 4 vCPUs (AMD EPYC).", "r²SCAN+rVV10 single point, 8 runs (12 atoms): from 8 s (30 k-points, light settings) to 25 s (30 k-points, spin-polarised) on 4 vCPUs (Intel Xeon), summing to 2.3 min.", "r²SCAN+rVV10 single point, 12 runs (spin-polarised): from 5 s (24 atoms, 21 k-points, light settings) to 29 s (12 atoms, 192 k-points) on 16 vCPUs, summing to 2.9 min.", "r²SCAN+rVV10 relaxation (12 atoms, 30 k-points, spin-polarised, 5 steps): 13 s on 16 vCPUs (Intel Xeon).", "r²SCAN+rVV10 single point with band energies, 3 runs (12 atoms, 192 k-points, spin-polarised): from 15 s (bands at 77 k-points) to 44 s (bands at 10 k-points) on 16 vCPUs, summing to 94 s.", "Together these used 84 vCPU-minutes."]}}